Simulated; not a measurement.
{"formula": "CsGeI3", "space_group": "R3m", "property": "relaxed structure and ground state", "method": {"name": "BEEF-vdW", "program": "VASP 6.6.1", "in_general": "The crystal is relaxed with density functional theory in VASP, a plane-wave PAW code, using BEEF-vdW, a nonlocal van der Waals functional that was trained on molecules, solids and surfaces, with spin. DFT starts from a learned potential's guess (PET-MAD or PET-OMat) where that lies near the starting structure, and from the starting structure too where the guess goes far. A few collinear magnetic orders are tried wherever a moment survives, and the relaxation keeps the starting symmetry unless such an order lowers it. All this is at 0 K, for perfectly ordered crystals, without zero-point energy, spin–orbit coupling or a Hubbard U. VASP gives the energies, forces and stresses, and our own optimiser moves the atoms and the cell, with the stress corrected for the finite cutoff.", "caveats": ["Spin–orbit coupling, which is left out, may narrow this gap. In our tests on 207 iodides, pooled over methods from PBE and r²SCAN to hybrids and G₀W₀, it took 0.2 eV off the gap in the median, and up to 0.5."]}, "values": {"volume_Å3_per_atom": 48.61, "density_g_per_cm3": 4.01, "formation_energy_eV_per_atom": -0.892, "band_gap_eV": 1.39, "least_direct_gap_eV": 1.39, "magnetic_order": "none"}, "structure": {"cell": {"a": 8.664, "c": 11.216}, "sites": [["Cs", "3a", 0, 0, 0], ["Ge", "3a", 0, 0, 0.4621], ["I", "9b", 0.1626, 0.8374, 0.3414]], "relaxed_in": "BEEF-vdW", "starting_structure": "a measured one from the Crystallography Open Database", "before_relaxation": {"space_group": "R3m", "cell": {"a": 8.358, "c": 10.61}, "sites": [["Cs", "3a", 0, 0, 0], ["Ge", "3a", 0, 0, 0.4706], ["I", "9b", 0.1639, 0.8361, 0.3391]]}}, "measured": ["Measured at an unlisted temperature: a = 8.358 Å and c = 10.610 Å (Stoumpos et al., Journal of the American Chemical Society, 2015; COD 4123710). The relaxed volume is 13.6% larger. In the measured cell, the relaxed fractional coordinates put every atom within 0.09 Å of its measured place."], "notes_on_the_results": {"notes": ["Relaxed CsGeI₃: space group R3m, 5 atoms in the primitive cell, 48.61 Å³ per atom, 4.01 g/cm³", "Neighbours: Cs has 12 I (6 at 4.33, 3 at 4.46 and 3 at 4.54 Å) [CsI₁₂ cuboctahedron]. Ge has 3 I at 2.79 Å [GeI₃ trigonal pyramid]. I has 1 Ge at 2.79 Å and 4 Cs (2 at 4.33, 1 at 4.46 and 1 at 4.54 Å).", "Formation energy: −0.892 eV per atom, from bcc Cs (space group Im-3m), Ge (space group Fd-3m) and solid I₂ (space group Cmce).", "Magnetism: no moments survive from a start with parallel spins.", "Band gap (BEEF-vdW): 1.39 eV, direct, at the zone-boundary point k = (0, 0, 1.5). Spin–orbit coupling, which is left out, may narrow this gap. In our tests on 207 iodides, pooled over methods from PBE and r²SCAN to hybrids and G₀W₀, it took 0.2 eV off the gap in the median, and up to 0.5. Here k is in the reciprocal axes of the conventional cell."]}, "run_times": {"this_calculation": ["VASP, BEEF-vdW single point (5 atoms, 3×3×3 k-mesh, spin-polarised, light settings): 22 s on 16 vCPUs (AMD EPYC).", "The learned potential PET-OMat, finite-difference Hessian to precondition DFT's relaxation, 2 runs (5 atoms): 11 to 13 s each on 4 vCPUs (AMD EPYC).", "VASP, BEEF-vdW relaxation, 2 runs (5 atoms): 79 s (3×3×3 k-mesh, 4 steps) and 2.9 min (108 k-points, 5 steps) on 16 vCPUs.", "VASP, BEEF-vdW single point with band energies (5 atoms, 50 k-points, bands at 39 k-points): 52 s on 16 vCPUs (AMD EPYC).", "Together these used 89 vCPU-minutes."]}}